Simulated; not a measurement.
{"formula": "GeTeSe", "space_group": "P1", "property": "effective masses", "method": {"name": "r²SCAN+rVV10 without spin–orbit coupling or phonons, as the bare bands' conductivity masses, averaged over each edge's carriers at 300 K", "program": "The DFT code and BoltzTraP2 26.3.1"}, "notes": ["The layers lie in the ab plane.", "A carrier's mass is the harmonic mean over directions.", "The distance to the next band is the least at one k-point, among the states within 0.1 eV of the edge.", "Spin–orbit coupling on its heavy atoms can change the masses markedly.", "Coordinates of k are in the reciprocal axes of the conventional cell.", "The remaining notes are on the crystal's structure and ground state.", "The ground state's two gaps alone don't show whether spin–orbit coupling has inverted the bands."], "caution": "Some of these results are doubtful; see the notes after them.", "structure": {"cell": {"a": 3.859, "b": 6.475, "c": 7.579, "alpha": 78.45, "beta": 77.23, "gamma": 89.78}, "sites": [["Ge", "1a", 0, 0, 0], ["Ge", "1a", 0.1815, 0.5385, 0.7189], ["Te", "1a", 0.0991, 0.9441, 0.6614], ["Te", "1a", 0.4134, 0.8053, 0.1977], ["Se", "1a", 0.0352, 0.3591, 0.0304], ["Se", "1a", 0.7622, 0.4308, 0.5564]], "relaxed_in": "r²SCAN+rVV10", "starting_structure": "a calculated one from the Alexandria database"}, "values": {"electron_mass_mₑ": 0.45, "electron_masses_by_direction_mₑ": {"at 2° from a": 0.23, "at 10° from [01−1]": 0.62, "at 14° from [1−1−1]": 1.3}, "electron_mass_within_layers_mₑ": 0.38, "electron_density_of_states_mass_mₑ": 0.9, "effective_density_of_conduction_states_at_300_K_per_cm3": 2.2e+19, "conduction_bottom_at": "near k = (0, 0.4, −0.1)", "distance_to_the_next_conduction_band_eV": 0.3, "hole_mass_mₑ": 0.84, "hole_masses_by_direction_mₑ": {"along a": 0.31, "at 19° from [011]": 4.1, "at 14° from [01−1]": 7.5}, "hole_mass_within_layers_mₑ": 0.58, "hole_density_of_states_mass_mₑ": 2.6, "effective_density_of_valence_states_at_300_K_per_cm3": 1.1e+20, "valence_top_at": "zone-boundary point k = (0, 0.5, 0.5)", "distance_to_the_next_valence_band_eV": 0.47}, "ground_state": {"method": "r²SCAN+rVV10", "program": "dft", "energy_above_hull_meV_per_atom": 65, "magnetic_order": "none"}, "notes_on_the_results": {"notes": ["The gap of these bands, 0.34 eV, is well under HSE06's with spin–orbit coupling, 0.61, so a light band's mass is probably too light.", "The remaining notes are on the crystal's structure and ground state.", "In r²SCAN+rVV10, a gap as narrow as this crystal's is often half the real one, or less."], "on_the_method": {"known_error": "These bands' gap is far from HSE06's, which our tests don't cover, and a light band's mass can then be off by a factor of two or more."}}, "run_times": {"this_property": ["r²SCAN+rVV10 single point with band energies, 5 runs (6 atoms, 128 k-points): from 11 s (bands at 162 k-points) to 16 s (bands at 280 k-points) on 16 vCPUs (AMD EPYC), summing to 62 s.", "r²SCAN+rVV10 single point with band energies (6 atoms, 128 k-points, bands at 1 k-point): 19 s on 4 vCPUs (AMD EPYC).", "BoltzTraP2, band interpolation and Boltzmann transport (6 atoms, 3 bands, 679 irreducible k-points): 12 s on 4 vCPUs (AMD EPYC).", "Together these used 19 vCPU-minutes."]}}